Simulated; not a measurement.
{"formula": "SrRuO4", "space_group": "I4_1/a", "property": "Raman spectrum", "method": {"name": "harmonic modes at Γ, from force constants by displacements in r²SCAN", "program": "Our DFT code, with our own scripts for the modes and their symmetries", "known_error": "In our tests on 11 magnets with a gap, ten of them with a U, half of 62 measured Raman lines were met within 1.2%, and nine in ten within 3.8%."}, "notes": ["Only a few kinds of bond are examined in naming a mode's motion, so it may also stretch others.", "The magnetic order has less symmetry than the atoms, and the modes are averaged over its domains, so any splitting that it causes is left out.", "Scattering by magnons is left out.", "The remaining notes are on the crystal's structure and ground state.", "r²SCAN can choose the wrong magnetic order, or give one to a crystal that really has none."], "caution": "The crystal's structure or ground state is in some doubt; see the notes after the results.", "values": {"lines_allowed_by_symmetry": 13, "strongest_line_cm-1": null, "strongest_line_percent_of_area": null, "strongest_line_efficiency_1e-9_per_cm_per_sr": null, "total_efficiency_1e-9_per_cm_per_sr": null, "lines": [{"frequency_cm-1": 75, "symmetry": "Bg", "kinetic_energy_and_motion": "Ru 70%, O 18%; shifts RuO₄ groups"}, {"frequency_cm-1": 99, "symmetry": "Eg", "kinetic_energy_and_motion": "Ru 41%, Sr 40%, O 19%"}, {"frequency_cm-1": 132, "symmetry": "Eg", "kinetic_energy_and_motion": "Sr 54%, Ru 28%, O 18%"}, {"frequency_cm-1": 160, "symmetry": "Bg", "kinetic_energy_and_motion": "Sr 88%"}, {"frequency_cm-1": 176, "symmetry": "Ag", "kinetic_energy_and_motion": "O 100%; turns RuO₄ groups"}, {"frequency_cm-1": 219, "symmetry": "Eg", "kinetic_energy_and_motion": "O 84%; turns RuO₄ groups"}, {"frequency_cm-1": 297, "symmetry": "Ag", "kinetic_energy_and_motion": "O 100%; bends RuO₄ groups"}, {"frequency_cm-1": 298, "symmetry": "Bg", "kinetic_energy_and_motion": "O 100%; bends RuO₄ groups"}, {"frequency_cm-1": 302, "symmetry": "Eg", "kinetic_energy_and_motion": "O 95%; bends RuO₄ groups"}, {"frequency_cm-1": 318, "symmetry": "Bg", "kinetic_energy_and_motion": "O 95%; bends RuO₄ groups"}, {"frequency_cm-1": 749, "symmetry": "Eg", "kinetic_energy_and_motion": "O 84%, Ru 16%; stretches Ru–O antisymmetrically"}, {"frequency_cm-1": 787, "symmetry": "Bg", "kinetic_energy_and_motion": "O 83%, Ru 17%; stretches Ru–O antisymmetrically"}, {"frequency_cm-1": 846, "symmetry": "Ag", "kinetic_energy_and_motion": "O 100%; stretches Ru–O symmetrically"}], "optical_modes_by_where_symmetry_allows_them": {"Raman": "3Ag + 5Bg + 5Eg", "infrared": "4Au + 4Eu", "neither Raman nor infrared": "3Bu"}}, "structure": {"origin_choice": 2, "cell": {"a": 5.379, "c": 12.095}, "sites": [["Sr", "4a", 0, 0.25, 0.125], ["Ru", "4b", 0, 0.25, 0.625], ["O", "16f", 0.1367, 0.0101, 0.7052]], "relaxed_in": "r²SCAN", "starting_structure": "a calculated one from the Open Quantum Materials Database"}, "ground_state": {"method": "r²SCAN", "program": "our DFT code", "energy_above_hull_meV_per_atom": 0, "magnetic_order": "antiferromagnetic"}, "notes_on_the_results": {"notes": ["The lines' areas aren't calculated. Our DFT code gives a magnet's only in a GGA, and in PBEsol without a U this one has no gap, or almost none.", "A separate calculation of its harmonic spectrum, by frozen waves, found no imaginary mode at its own wavevectors.", "The remaining notes are on the crystal's structure and ground state.", "An estimate puts this formula's other structure higher. It rests on a stored DFT result in VASP's r²SCAN, shifted by a fit to the scale of our DFT code's r²SCAN. Only the shift depends on a structure that a learned potential relaxed.", "Without a U, the gap in r²SCAN of a compound with moments on an open d shell can be several times too narrow.", "The ground state leaves out spin–orbit coupling, which is strong on Ru, and can change or remove the moments, and with them the order and any gap."]}, "run_times": {"this_property": ["Our DFT code, r²SCAN finite-difference Γ-point phonons with their ground state (24 atoms, 60 k-points, spin-polarised): 18 min on 16 vCPUs (AMD EPYC).", "Our DFT code, PBEsol single point (24 atoms, 36 k-points, spin-polarised): 10 s on 16 vCPUs (AMD EPYC).", "Together these used 5.0 vCPU-hours."]}}